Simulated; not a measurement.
{"formula": "NaSbF4", "space_group": "P2_1/c", "property": "vacancy", "of": {"defect": "Sb vacancy", "charge": 0}, "method": {"name": "r²SCAN+rVV10 supercell, relaxed in a fixed cell", "program": "dft", "known_error": "In 25 pure metals the vacancy's energy was 0.3 eV from the measured one on average and up to 1.1 eV off, and five vacancies other than O's in compounds with a gap were 0.2 to 1.1 eV too low; no alloy or metallic compound was checked, and of magnetic compounds only two oxides, whose O vacancies were 0.3 and 0.9 eV too high."}, "notes": ["Only the neutral defect was calculated, though in a crystal with a gap a charged one may cost less.", "The values leave out spin–orbit coupling.", "The remaining notes are on the crystal's structure and ground state.", "The gap of a halide in r²SCAN+rVV10 is typically 25 to 35% too narrow, by our tests."], "caution": "The crystal's structure or ground state is in some doubt; see the notes after the results.", "structure": {"cell": {"a": 7.87, "b": 5.316, "c": 8.486, "beta": 97.54}, "sites": [["Na", "4e", 0.1221, 0.2203, 0.1478], ["Sb", "4e", 0.336, 0.7366, 0.3709], ["F", "4e", 0.1221, 0.5653, 0.8488], ["F", "4e", 0.1631, 0.0353, 0.9166], ["F", "4e", 0.2623, 0.5997, 0.157], ["F", "4e", 0.394, 0.0449, 0.2332]], "relaxed_in": "r²SCAN+rVV10", "starting_structure": "a measured one from the Crystallography Open Database"}, "values": {"formation_energy_with_its_atom_put_in_its_element_eV": null, "element_as": null, "change_of_net_moment_muB": null}, "ground_state": {"method": "r²SCAN+rVV10", "program": "dft", "energy_above_hull_meV_per_atom": 0, "magnetic_order": "none"}, "notes_on_the_results": {"notes": ["Its energy isn't settled. Of the 58 atoms over 5.0 Å away, it moves 10 by more than the 0.5 Å that is allowed. The largest such move is F's 0.96 Å, so the supercell may be too small for it, or the crystal unstable. In a supercell of 96 atoms that repeats every 10.8 Å, the calculation gave 5.22 eV for the vacancy, against rhombohedral Sb (space group R-3m). The cell's net moment changed by 1.00 μB. A lone vacancy's energy in this crystal may be very different, so nothing here counts as a value. A learned potential (PET-OMat) gave DFT its first guess. Eight further starting structures for DFT had a new bond between two of the vacancy's anions, or one anion moved into the empty site. One of the first kind gave the lowest form, though those anions moved apart again.", "The remaining notes are on the crystal's structure and ground state.", "Its volume ends 8% smaller than in the measured structure from which it began. The calculation leaves out thermal and zero-point expansion.", "Learned potentials relaxed some other structures of this formula and put them higher, and DFT didn't calculate them, so one may still be lower."]}, "run_times": {"this_property": ["The learned potential PET-OMat, relaxations of a supercell with a vacancy (95 atoms, 1 defect position): 3.9 min on 16 vCPUs (AMD EPYC).", "r²SCAN+rVV10 relaxation in a fixed cell, 23 runs (6 k-points): from 91 s (95 atoms, spin-polarised, 7 steps) to 5.5 min (95 atoms, 49 steps) on 16 vCPUs, summing to 67 min.", "r²SCAN+rVV10 single point, 25 runs: from 7 s (24 atoms, 48 k-points) to 91 s (95 atoms, 12 k-points, spin-polarised) on 16 vCPUs (AMD EPYC), summing to 20 min.", "r²SCAN+rVV10 single point (24 atoms, 24 k-points): 12 s on 4 vCPUs (AMD EPYC).", "Together these used 24 vCPU-hours.", "Its runs, timed or not, include those on the perfect crystal, but not any shared ones behind its element's energy."]}}